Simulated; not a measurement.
{"formula": "In5S7", "space_group": "C2/m", "property": "surface energy and work function", "of": {"face": "(0 0 1)", "terminations": ["S, with In at 0.88 Å and S at 1.59 Å beneath it as cut", "S, with In at 0.51 Å beneath it as cut"]}, "method": {"name": "r²SCAN on a slab", "program": "dft", "known_error": "In our r²SCAN tests, work functions were 0.2 eV too low on average and up to 0.7 (37 faces of 16 crystals), and five elements' mean surface energies within 21% of measurement; compounds' are untested."}, "notes": ["The surface stress is rough: in our test on one face of a metal, it went from 0.8 to 1.9 N/m with the mesh and the thickness.", "The cut breaks 4.1 In–S (2.62 Å) bonds per nm², for the two new faces together.", "The slab's two sides differ, so its energy and stress are their means, and any pair of numbers is in the order of the terminations.", "The slab is bare and stoichiometric. A learned potential (PET-OMat) chose its cut and starting positions, from which r²SCAN relaxed it, with its middle held. A reconstruction may have been missed, and no other thickness was tried."], "caution": "Some of these results are doubtful; see the notes after them.", "values": {"mean_surface_energy_J_per_m2": 0.24, "work_function_eV": [5.14, 4.56], "mean_tensile_surface_stress_averaged_over_directions_N_per_m": 0.6, "outer_atoms_move_out_from_slab_middle_A": [{"S": 0.07}, {"S": 0.16}]}, "structure": {"cell": {"a": 12.729, "b": 3.791, "c": 11.474, "beta": 97.62}, "sites": [["In", "2a", 0, 0, 0], ["In", "4i", 0.3013, 0, 0.1511], ["In", "4i", 0.375, 0, 0.5621], ["S", "2c", 0, 0, 0.5], ["S", "4i", 0.0629, 0, 0.8041], ["S", "4i", 0.2409, 0, 0.3604], ["S", "4i", 0.3467, 0, 0.93]], "relaxed_in": "r²SCAN", "starting_structure": "a calculated one from the Alexandria database", "slab": {"atoms": 12, "thickness_A": 11.4, "surface_cell": {"a": 3.79, "b": 6.64, "gamma": 106.6}}}, "ground_state": {"method": "r²SCAN", "program": "dft", "energy_above_hull_meV_per_atom": 84, "magnetic_order": "none"}, "notes_on_the_results": {"notes": ["The atoms of so soft a crystal can stay where the learned potential left them, with forces under the limit, so the outer atoms' moves are unsure."]}, "run_times": {"this_property": ["The learned potential PET-OMat, first guess at the structure, which DFT may not use (12 atoms): 11 s on 4 vCPUs (AMD EPYC).", "The learned potential PET-OMat, screening and relaxations of candidate slabs, 4 runs (at most 112 atoms): from 76 s (1 face) to 9.6 min (16 faces) on 16 vCPUs (AMD EPYC), summing to 15 min.", "r²SCAN relaxation in a fixed cell, 3 runs (cell with vacuum): from 21 s (12 atoms, 60 k-points, 5 steps) to 72 s (72 atoms, 12 k-points, 6 steps) on 16 vCPUs (AMD EPYC), summing to 2.3 min.", "r²SCAN single point, 6 runs: from 18 s (12 atoms, 135 k-points, cell with vacuum) to 2.1 min (12 atoms, 875 k-points) on 16 vCPUs, summing to 5.9 min.", "Together these used 6.1 vCPU-hours.", "These runs were for 3 cuts of its faces together."]}}